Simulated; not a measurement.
{"formula": "V4GeSiC2", "space_group": "P-6m2", "property": "optical response and colour of a metal", "method": {"name": "r²SCAN", "program": "dft", "known_error": "In our tests on 21 metals, its reflectance near 633 nm missed the measured one by 4 percentage points in the median, but by 19 to 28 in copper, TiN and AuAl₂, and in an earlier test by 38 in VN."}, "notes": ["The spectrum is that of independent particles, without local fields or spin–orbit coupling. The free electrons' damping isn't calculated, but taken as 0.1 eV. The transitions between bands are smeared by 0.1 eV, and their lifetimes, which would smooth peaks and dips, are left out.", "A reflectance is a flat surface's at normal incidence, and the colour is that of its mirror reflection in daylight. They and ε are means over polarisations. The film is free-standing and has that mean ε, and the sunlight is AM1.5G. The sphere is far smaller than the wavelength, and a value for a range is a mean over photon energy.", "The lowest plasmon is taken as the first energy at which ε₁ rises through zero with an ε₂ under 2, or under 5 if that zero is sharp. The strongest peak of energy loss can lie far higher. Over 8 eV ε₁ often grazes zero, so the plasmon can be many eV wide, and another zero could have counted. Its energy hasn't been tested against measurement."], "structure": {"cell": {"a": 2.975, "c": 11.957}, "sites": [["V", "2g", 0, 0, 0.3452], ["V", "2h", "1/3", "2/3", 0.1629], ["Ge", "1a", 0, 0, 0], ["Si", "1d", "1/3", "2/3", 0.5], ["C", "2i", "2/3", "1/3", 0.2531]], "relaxed_in": "r²SCAN", "starting_structure": "a calculated one from the Open Quantum Materials Database"}, "values": {"unscreened_plasma_energy_of_free_electrons_eV": 3.71, "least_unscreened_plasma_energy_over_polarisations_eV": 3.37, "polarisation_of_plasmon_and_onset": "across c", "lowest_plasmon_eV": 22.22, "interband_onset_eV": null, "reflectance_percent": {"450 nm": 44, "550 nm": 50, "633 nm": 54, "650 nm": 55}, "permittivity_at_633_nm": {"ε1": -0.16, "ε2": 19}, "interband_ε2": {"0.5 eV": 38, "0.75 eV": 37, "1 eV": 28, "1.25 eV": 47, "1.5 eV": 25, "2 eV": 19, "3 eV": 14, "5 eV": 16}, "plasmonic_quality_−ε1/ε2_at_633_nm": 0.01, "colour_CIELAB": {"L*": 76, "a*": 2, "b*": 7, "C*": 7}, "sunlight_absorbed_by_an_opaque_piece_percent": 45, "daylight_through_a_10_nm_film_percent": 27, "width_of_hyperbolic_range_eV": 0.0, "absorption_of_a_small_sphere_in_water_um2_per_um3": {"400 to 700 nm": 13, "700 to 1350 nm": 4.5}, "mean_interband_ε2_from_800_to_2500_nm": 36}, "ground_state": {"method": "r²SCAN", "program": "dft", "energy_above_hull_meV_per_atom": 32, "magnetic_order": "none"}, "notes_on_the_results": {"notes": ["The free electrons' plasma energy is 3.71 eV (3.9 across c and 3.4 along c). The plasmon is given for light polarised across c, where the crystal conducts best. That polarisation's ε₁ first rises through zero at 0.50 eV, but with an ε₂ of 51 that is too damped to count as a plasmon. The lowest zero that is sharp, or has little loss, is the plasmon at 22.22 eV.", "Up to 8 eV, the mean ε₂ of the transitions between bands has local peaks of 46 at 0.6 eV, 49 at 1.2 eV and 16 at 5.7 eV. For light polarised across c, the ε₂ of the transitions between bands is already over 1 at 0.3 eV, the lowest energy that is looked at, so no onset is given. A clear window, in which it stays under 1 just above the plasmon, is looked for only where the plasmon lies under 5 eV.", "At 633 nm, by axis, ε is 6.4 + 18i across c and −13 + 23i along c. Depending on the polarisation, it reflects 47% across c and 69% along c, a contrast of 21 points by the unrounded values.", "The absorption of a small sphere of it in water has no strong, clear peak between 0.5 and 5 eV, but rises to 29 μm² per μm³ by 5 eV. The sphere's plasmon needs ε₁ near −3.5 and a small ε₂.", "From 1.67 eV to 2.59 eV, ε₁ is negative for one polarisation and positive for another, and that is the widest of several such stretches. But to count as hyperbolic it has to be larger in size than ε₂ in both, and no such range is 0.05 eV wide. Within that stretch it comes nearest at 2.00 eV, where ε is 6.8 + 18i across c and −12 + 20i along c."]}, "run_times": {"this_property": ["r²SCAN single point with independent-particle optics (8 atoms, 900 k-points, 92 bands, k·p interpolation between the k-points): 72 s on 4 vCPUs (AMD EPYC)."]}}